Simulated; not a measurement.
{"formula": "C13H12S2", "space_group": "P2_12_12", "property": "electric field gradients and quadrupole couplings", "method": {"name": "r²SCAN+rVV10", "program": "dft", "known_error": "In our tests on 74 crystals, 83 quadrupole couplings of various elements lay typically 10% from the measured ones, and within 25% four times in five, though small ones can be far off."}, "notes": ["The gradients are for atoms at rest. Vzz is the tensor's principal value of largest size. A coupling is the size of eQVzz/h, for the isotope's tabulated quadrupole moment Q (Stone, IAEA, INDC(NDS)-0833, 2021). A site's number counts its element's sites in the structure's order.", "Our tests had no ²H. Where water or a CH₃, NH₃ or NH₄ group turns, a measured coupling is an average, and can be far smaller.", "The remaining notes are on the crystal's structure and ground state.", "In a crystal of molecules, the gap in r²SCAN+rVV10 was typically 35 to 45% narrower than by G₀W₀ in our tests."], "caution": "Some of these results are doubtful; see the notes after them.", "values": {"sites": {"C1": {"Vzz_1e21_V_per_m2": 2.61, "asymmetry": 0.92}, "C2": {"Vzz_1e21_V_per_m2": 2.88, "asymmetry": 0.17}, "C3": {"Vzz_1e21_V_per_m2": 2.31, "asymmetry": 0.2}, "C4": {"Vzz_1e21_V_per_m2": 2.66, "asymmetry": 0.2}, "C5": {"Vzz_1e21_V_per_m2": -2.59, "asymmetry": 0.3}, "C6": {"Vzz_1e21_V_per_m2": 3.06, "asymmetry": 0.07}, "C7": {"Vzz_1e21_V_per_m2": 2.38, "asymmetry": 0.26}, "H1": {"Vzz_1e21_V_per_m2": 2.72, "asymmetry": 0.03, "isotope": "2H", "quadrupole_coupling_size_MHz": 0.188, "highest_NQR_line_MHz": 0.142}, "H2": {"Vzz_1e21_V_per_m2": 2.9, "asymmetry": 0.08, "isotope": "2H", "quadrupole_coupling_size_MHz": 0.2, "highest_NQR_line_MHz": 0.155}, "H3": {"Vzz_1e21_V_per_m2": 2.84, "asymmetry": 0.06, "isotope": "2H", "quadrupole_coupling_size_MHz": 0.196, "highest_NQR_line_MHz": 0.15}, "H4": {"Vzz_1e21_V_per_m2": 2.93, "asymmetry": 0.07, "isotope": "2H", "quadrupole_coupling_size_MHz": 0.202, "highest_NQR_line_MHz": 0.155}, "H5": {"Vzz_1e21_V_per_m2": 2.88, "asymmetry": 0.08, "isotope": "2H", "quadrupole_coupling_size_MHz": 0.199, "highest_NQR_line_MHz": 0.153}, "H6": {"Vzz_1e21_V_per_m2": 2.84, "asymmetry": 0.05, "isotope": "2H", "quadrupole_coupling_size_MHz": 0.196, "highest_NQR_line_MHz": 0.15}, "S": {"Vzz_1e21_V_per_m2": -23.4, "asymmetry": 0.75, "Vzz_axis": "at 90° to its shortest bond (to C)", "isotope": "33S", "quadrupole_coupling_size_MHz": 39.3, "highest_NQR_line_MHz": 21.4}}}, "structure": {"cell": {"a": 10.127, "b": 12.029, "c": 4.377}, "sites": [["C", "2a", 0, 0, 0.2335], ["C", "4c", 0.0086, 0.3356, 0.805], ["C", "4c", 0.0161, 0.2301, 0.9348], ["C", "4c", 0.1043, 0.3719, 0.601], ["C", "4c", 0.1213, 0.1602, 0.8614], ["C", "4c", 0.2092, 0.302, 0.5273], ["C", "4c", 0.218, 0.1971, 0.6561], ["H", "4c", 0.0228, 0.9299, 0.3826], ["H", "4c", 0.0595, 0.7952, 0.095], ["H", "4c", 0.0734, 0.6107, 0.8665], ["H", "4c", 0.0983, 0.4536, 0.4977], ["H", "4c", 0.2003, 0.643, 0.4033], ["H", "4c", 0.2164, 0.8291, 0.6346], ["S", "4c", 0.1481, 0.0271, 0.0169]], "relaxed_in": "r²SCAN+rVV10", "starting_structure": "a measured one from the Crystallography Open Database"}, "ground_state": {"method": "r²SCAN+rVV10", "program": "dft", "energy_above_hull_meV_per_atom": 150, "magnetic_order": "none"}, "notes_on_the_results": {"notes": ["By Löwdin's projections, S's p orbital along the axis of Vzz holds 1.81 electrons, and the two across it 1.15 each on average. These counts move charge from anions to cations, so they compare only between sites with like neighbours, and to about 0.03 electron. In our tests such counts followed large changes of a gradient, but not always those of about 10%.", "Where the asymmetry is near 1, Vzz's sign and axis say little.", "The remaining notes are on the crystal's structure and ground state.", "Its volume ends 6% smaller than in the measured structure from which it began. The calculation leaves out thermal and zero-point expansion."]}, "run_times": {"this_property": ["r²SCAN+rVV10 single point with electric field gradients (54 atoms, 84 k-points): 20 s on 16 vCPUs (AMD EPYC).", "r²SCAN+rVV10 single point (54 atoms, 84 k-points): 32 s on 16 vCPUs (AMD EPYC).", "Together these used 14 vCPU-minutes."]}}